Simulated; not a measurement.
{"formula": "Ca2SnO4", "space_group": "Pccn", "property": "Mössbauer parameters", "of": {"nucleus": "119Sn"}, "method": {"name": "r²SCAN", "program": "dft", "known_error": "In our tests its isomer shifts missed 27 measured ones by 0.12 mm/s on average, and its splittings were typically a quarter off, and too large for tin(II)."}, "notes": ["The parameters are for atoms at rest. Velocities are for the γ ray of 23.87 keV. The splitting has the sign of eQVzz, for the excited level's tabulated quadrupole moment Q of −132 mb (Stone, IAEA, INDC(NDS)-0833, 2021).", "The isomer shift is against CaSnO₃ or SnO₂, from the density at the nucleus by a straight line that is fitted to the measured shifts of 27 sites. How well it ranks similar crystals hasn't been tested.", "Spin–orbit coupling is left out, which can move the gradients at and beside Sn. In our tests it moved some heavy elements' by next to nothing, and Bi's in Bi₂Se₃ by over half.", "The remaining notes are on the crystal's structure and ground state.", "The gap in r²SCAN is typically 20 to 30% too narrow, by our tests."], "values": {"sites": {"Sn": {"isomer_shift_mm_per_s": 0.1, "quadrupole_splitting_mm_per_s": 0.74, "Vzz_1e21_V_per_m2": -8.53, "asymmetry": 0.49, "Vzz_axis": "towards a neighbouring O"}}}, "structure": {"cell": {"a": 5.702, "b": 5.728, "c": 11.631}, "sites": [["Ca", "8e", 0.0282, 0.0189, 0.3499], ["Sn", "4a", 0, 0, 0], ["O", "4c", 0.25, 0.25, 0.0458], ["O", "4d", 0.25, 0.75, 0.4855], ["O", "8e", 0.0504, 0.0766, 0.8307]], "relaxed_in": "r²SCAN", "starting_structure": "a guess, made by putting other elements into another crystal's structure, and relaxing or resizing it with learned potentials"}, "ground_state": {"method": "r²SCAN", "program": "dft", "energy_above_hull_meV_per_atom": 74, "magnetic_order": "none"}, "notes_on_the_results": {"notes": ["By Löwdin's projections, Sn's valence shell holds 0.78 s and 1.55 p electrons, of which the p orbital along the axis of Vzz holds 0.53 electrons, and the two across it 0.51 each on average. These counts move charge from anions to cations, so they compare only between sites with like neighbours, and to about 0.03 electron. In our tests an imbalance of under 0.2 electron followed the gradient poorly. In a few test crystals an s electron was worth about +3.6 mm/s of shift, and a p electron −0.4.", "The remaining notes are on the crystal's structure and ground state.", "The crystal lies 74 meV per atom above another structure of this formula, a measured one (COD 1529022) in space group Pbam."]}, "run_times": {"this_property": ["r²SCAN single point with electric field gradients (28 atoms, 100 k-points): 12 s on 16 vCPUs (AMD EPYC).", "r²SCAN single point (28 atoms, 100 k-points): 17 s on 16 vCPUs (AMD EPYC).", "Together these used 7.7 vCPU-minutes."]}}